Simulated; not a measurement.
{"formula": "Li3FeHP2O8", "space_group": "P-1", "property": "band gap", "method": {"name": "HSE06, without phonons or spin–orbit coupling", "program": "dft", "known_error": "In our tests on 44 magnetic insulators of 3d metals, HSE06 missed the measured gap, mostly an edge of absorption, by 0.7 eV on average, and was usually too wide."}, "notes": ["Whether the gap is direct is judged in the zone of the magnetic cell, which is twice as large as the crystal's primitive cell and folds its bands.", "Excitations within a partly filled d shell can absorb light far below this gap.", "The remaining notes are on the crystal's structure and ground state.", "r²SCAN+U can choose the wrong magnetic order, or give one to a crystal that really has none."], "structure": {"cell": {"a": 4.963, "b": 5.016, "c": 6.173, "alpha": 88.82, "beta": 89.61, "gamma": 67.66}, "sites": [["Li", "1a", 0, 0, 0], ["Li", "2i", 0.379, 0.2225, 0.7452], ["Fe", "1b", 0, 0, 0.5], ["H", "1c", 0, 0.5, 0], ["P", "2i", 0.3582, 0.3598, 0.2531], ["O", "2i", 0.216, 0.2953, 0.0433], ["O", "2i", 0.2391, 0.2484, 0.4492], ["O", "2i", 0.2742, 0.6876, 0.2608], ["O", "2i", 0.3123, 0.8094, 0.7637]], "relaxed_in": "r²SCAN+U (U = 2.5 eV on Fe)", "starting_structure": "a calculated one from the Materials Project"}, "values": {"band_gap_eV": 4.33, "gap_type": "indirect, but nearly direct", "least_direct_gap_eV": 4.35, "sizes_of_the_largest_moments_within_atomic_spheres_μB": {"Fe": 3.46}}, "ground_state": {"method": "r²SCAN+U", "program": "dft", "energy_above_hull_meV_per_atom": 30, "band_gap_eV": 3.65, "magnetic_order": "antiferromagnetic"}, "run_times": {"this_property": ["HSE06 single point with band energies (30 atoms, 24 k-points, bands at 4 k-points, spin-polarised): 55 s on 16 vCPUs (Intel Xeon)."]}}